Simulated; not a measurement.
{"formula": "Pt2MnIn", "space_group": "I4/mmm", "property": "Bader charges", "method": {"name": "r²SCAN, with Bader's analysis of the density", "program": "our DFT code", "known_error": "In our tests on over 100 crystals, our DFT code's and VASP's mean charges of an element differed by 0.01 e in the median, and by about 0.3 e at most, in perchlorates, where our DFT code's match a calculation with all the electrons."}, "notes": ["A Bader charge is not an oxidation state: in a salt it's usually smaller, and in an alloy it also counts how the atoms share the space.", "Our own script averages the atoms' charges, and gives any maximum of the density on a bond between two like atoms of a non-metal or metalloid to those atoms.", "Electrons between the atoms, as in an electride, count as an atom's unless the density has a maximum there.", "The values leave out spin–orbit coupling.", "The remaining notes are on the crystal's structure and ground state.", "r²SCAN can give a metal moments that are too large, or that the real one lacks, and can choose the wrong order."], "values": {"mean_charges_e": {"Pt": -0.89, "Mn": 0.95, "In": 0.83}, "mean_basin_volumes_Å3": {"Pt": 19.8, "Mn": 10.8, "In": 14.1}}, "structure": {"cell": {"a": 4.126, "c": 7.572}, "sites": [["Pt", "4d", 0, 0.5, 0.25], ["Mn", "2a", 0, 0, 0], ["In", "2b", 0, 0, 0.5]], "relaxed_in": "r²SCAN", "starting_structure": "a calculated one from the Alexandria database"}, "ground_state": {"method": "r²SCAN", "program": "our DFT code", "energy_above_hull_meV_per_atom": 58, "magnetic_order": "ferromagnetic"}, "run_times": {"this_property": ["Our DFT code, r²SCAN single point with Bader charges (4 atoms, 3,456 k-points, spin-polarised): 59 s on 4 vCPUs (AMD EPYC)."]}}